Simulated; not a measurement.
{"formula": "C11H10AgN3O3", "space_group": "P2/c", "property": "electric field gradients and quadrupole couplings", "method": {"name": "r²SCAN+rVV10", "program": "dft", "known_error": "In our tests on 74 crystals, 83 quadrupole couplings of various elements lay typically 10% from the measured ones, and within 25% four times in five, though small ones can be far off."}, "notes": ["The gradients are for atoms at rest. Vzz is the tensor's principal value of largest size. A coupling is the size of eQVzz/h, for the isotope's tabulated quadrupole moment Q (Stone, IAEA, INDC(NDS)-0833, 2021). A site's number counts its element's sites in the structure's order.", "Our tests had no ²H, and no ¹⁴N in a molecule. Where water or a CH₃, NH₃ or NH₄ group turns, a measured coupling is an average, and can be far smaller.", "The remaining notes are on the crystal's structure and ground state.", "r²SCAN+rVV10 puts Cu's and Ag's filled d levels too high, so such a compound's gap is typically 0.6 to 1.1 eV too narrow, and can close."], "caution": "Some of these results are doubtful; see the notes after them.", "structure": {"cell": {"a": 5.392, "b": 8.118, "c": 12.445, "beta": 93.45}, "sites": [["Ag", "2e", 0, 0.2559, 0.25], ["C", "2f", 0.5, 0.4887, 0.25], ["C", "4g", 0.2827, 0.3022, 0.9815], ["C", "4g", 0.2847, 0.3949, 0.0753], ["C", "4g", 0.3177, 0.2002, 0.4589], ["C", "4g", 0.4868, 0.2041, 0.9637], ["C", "4g", 0.4886, 0.3867, 0.1492], ["O", "2e", 0, 0.7324, 0.25], ["O", "4g", 0.0829, 0.0356, 0.6724], ["N", "2e", 0, 0.8869, 0.25], ["N", "4g", 0.3163, 0.2888, 0.3678], ["H", "4g", 0.1272, 0.3066, 0.9221], ["H", "4g", 0.1339, 0.4779, 0.0913], ["H", "4g", 0.1564, 0.1236, 0.4692], ["H", "4g", 0.3359, 0.4318, 0.7488], ["H", "4g", 0.4987, 0.1313, 0.8912]], "relaxed_in": "r²SCAN+rVV10", "starting_structure": "a measured one from the Crystallography Open Database"}, "values": {"sites": {"Ag": {"Vzz_1e21_V_per_m2": -17.9, "asymmetry": 0.42}, "C1": {"Vzz_1e21_V_per_m2": -1.26, "asymmetry": 0.71}, "C2": {"Vzz_1e21_V_per_m2": 4.04, "asymmetry": 0.05}, "C3": {"Vzz_1e21_V_per_m2": 2.79, "asymmetry": 0.2}, "C4": {"Vzz_1e21_V_per_m2": 3.15, "asymmetry": 0.88}, "C5": {"Vzz_1e21_V_per_m2": 3.06, "asymmetry": 0.06}, "C6": {"Vzz_1e21_V_per_m2": 2.77, "asymmetry": 0.74}, "O1": {"Vzz_1e21_V_per_m2": 21.7, "asymmetry": 0.86, "isotope": "17O", "quadrupole_coupling_size_MHz": 13.5, "highest_NQR_line_MHz": 3.64}, "O2": {"Vzz_1e21_V_per_m2": 21.5, "asymmetry": 0.81, "isotope": "17O", "quadrupole_coupling_size_MHz": 13.3, "highest_NQR_line_MHz": 3.63}, "N1": {"Vzz_1e21_V_per_m2": -0.23, "asymmetry": 0.04, "Vzz_axis": "at 89° to its shortest bond (to O)", "isotope": "14N", "quadrupole_coupling_size_MHz": 0.112, "highest_NQR_line_MHz": 0.085}, "N2": {"Vzz_1e21_V_per_m2": -6.2, "asymmetry": 0.11, "Vzz_axis": "at 58° to its shortest bond (to C)", "isotope": "14N", "quadrupole_coupling_size_MHz": 3.06, "highest_NQR_line_MHz": 2.38}, "H1": {"Vzz_1e21_V_per_m2": 2.72, "asymmetry": 0.05, "isotope": "2H", "quadrupole_coupling_size_MHz": 0.188, "highest_NQR_line_MHz": 0.143}, "H2": {"Vzz_1e21_V_per_m2": 2.87, "asymmetry": 0.07, "isotope": "2H", "quadrupole_coupling_size_MHz": 0.198, "highest_NQR_line_MHz": 0.152}, "H3": {"Vzz_1e21_V_per_m2": 2.79, "asymmetry": 0.07, "isotope": "2H", "quadrupole_coupling_size_MHz": 0.193, "highest_NQR_line_MHz": 0.148}, "H4": {"Vzz_1e21_V_per_m2": 2.57, "asymmetry": 0.04, "isotope": "2H", "quadrupole_coupling_size_MHz": 0.178, "highest_NQR_line_MHz": 0.135}, "H5": {"Vzz_1e21_V_per_m2": 2.87, "asymmetry": 0.05, "isotope": "2H", "quadrupole_coupling_size_MHz": 0.198, "highest_NQR_line_MHz": 0.151}}}, "ground_state": {"method": "r²SCAN+rVV10", "program": "dft", "energy_above_hull_meV_per_atom": 367, "magnetic_order": "none"}, "notes_on_the_results": {"notes": ["By Löwdin's projections, N1's p orbital along the axis of Vzz holds 1.16 electrons, and the two across it 0.98 each on average; N2's p orbital along the axis of Vzz holds 1.55 electrons, and the two across it 1.20 each on average. These counts move charge from anions to cations, so they compare only between sites with like neighbours, and to about 0.03 electron. In our tests such counts followed large changes of a gradient, but not always those of about 10%.", "Where the asymmetry is near 1, Vzz's sign and axis say little.", "The remaining notes are on the crystal's structure and ground state.", "Its volume ends 6% smaller than in the measured structure from which it began. The calculation leaves out thermal and zero-point expansion."]}, "run_times": {"this_property": ["r²SCAN+rVV10 single point with electric field gradients (56 atoms, 72 k-points): 18 s on 16 vCPUs (AMD EPYC).", "r²SCAN+rVV10 single point (56 atoms, 72 k-points): 26 s on 16 vCPUs (AMD EPYC).", "Together these used 12 vCPU-minutes."]}}